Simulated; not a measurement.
{"formula": "Y2Ta4Zn3C3", "space_group": "C2/c", "property": "plasma frequency and Fermi velocity", "method": {"name": "r²SCAN", "program": "The DFT code and BoltzTraP2 26.3.1", "known_error": "In our tests on 28 metals, its plasma frequencies missed the measured ones by 13% in the median and were mostly too high, most of all in the magnets Fe and FeSn, at 1.7 and 2.6 times the measured."}, "notes": ["BoltzTraP2 interpolated the bands from 1116 irreducible k-points. The sums over the Fermi surface are at 300 K, without spin–orbit coupling. The plasma frequency is Drude's, unscreened. All electrons are taken to have one mean free path λ, which isn't calculated. Correlations that make electrons heavier are left out."], "structure": {"cell": {"a": 9.674, "b": 5.59, "c": 14.206, "beta": 103.45}, "sites": [["Y", "8f", 0.0405, 0.0809, 0.8825], ["Ta", "8f", 0.11, 0.4053, 0.0807], ["Ta", "8f", 0.2281, 0.421, 0.4193], ["Zn", "4e", 0, 0.4263, 0.25], ["Zn", "8f", 0.2451, 0.1593, 0.2516], ["C", "4c", 0.25, 0.25, 0], ["C", "8f", 0.0866, 0.2598, 0.5001]], "relaxed_in": "r²SCAN", "starting_structure": "a calculated one from the Open Quantum Materials Database"}, "values": {"plasma_frequency_eV": 2.31, "rms_fermi_velocity_1e5_m_per_s": 2.83, "resistivity_times_mean_free_path_1e-16_ohm_m2": 28.3, "lowest_plasma_frequency_eV": 2.05, "highest_plasma_frequency_eV": 2.66, "resistivity_times_mean_free_path_along_best_axis_1e-16_ohm_m2": 22.8, "resistivity_times_mean_free_path_along_worst_axis_1e-16_ohm_m2": 35.9}, "ground_state": {"method": "r²SCAN", "program": "dft", "energy_above_hull_meV_per_atom": 36, "magnetic_order": "none"}, "notes_on_the_results": {"notes": ["The plasma frequency is 2.66 eV at 18° from a, 2.19 at 18° from the normal to the ab plane and 2.05 along b, with a root mean square of 2.31. On their own k-mesh, these sums have 0.40 states per eV and atom at the Fermi level.", "The resistivity times λ is 22.8 × 10⁻¹⁶ Ω m² at 15° from [10−1], 29.3 at 7° from [101] and 35.9 along b, with a harmonic mean of 28.3."]}, "run_times": {"this_property": ["r²SCAN single point with band energies, 7 runs (24 atoms, 144 k-points): from 23 s (bands at 61 k-points) to 93 s (bands at 1,116 k-points) on 16 vCPUs, summing to 6.6 min.", "BoltzTraP2, band interpolation and Boltzmann transport, 4 runs (24 atoms, 7 bands): from 2 s (61 irreducible k-points) to 7 s (1,116 irreducible k-points) on 4 vCPUs (AMD EPYC), summing to 14 s.", "Together these used 1.8 vCPU-hours."]}}